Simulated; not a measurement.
{"formula": "Ba2MnTiO6", "space_group": "R-3m", "property": "infrared spectrum", "method": {"name": "r²SCAN+U (U = 1.7 eV on Mn and 1.4 eV on Ti), from the harmonic vibrations at Γ and the Born charges, with those charges from Berry phases, and with the electronic permittivity in HSE06", "program": "dft", "known_error": "In our tests of r²SCAN on 200 measured infrared and Raman lines of 41 crystals, half of the frequencies were within 1.6% and nine in ten within 7%, soft ones worst, but no intensity was compared with a measurement; none of those tests was on a magnet."}, "notes": ["By symmetry, the optical modes are 7A1g + 9Eg, seen in Raman spectra alone; 8A2u + 10Eu, seen in infrared spectra alone; and 2A1u + 2A2g, seen in neither.", "Only a few kinds of bond are examined in naming a mode's motion, so it may also stretch others.", "The magnetic order has less symmetry than the atoms, and the modes are averaged over its domains, so any splitting that it causes is left out.", "The lines are at their harmonic, transverse frequencies. Stability away from Γ wasn't calculated. Intensities are areas, averaged over directions and for a mole of the formula as it's written. A relative one has the largest as 100, and is null where symmetry forbids the line. Brackets give the direction of the field that is absorbed. Only the main shares of the kinetic energy are given.", "The remaining notes are on the crystal's structure and ground state.", "In our tests on oxides, the gap in r²SCAN with a U missed measured ones by 0.5 eV on average, and was about as often too wide as too narrow.", "r²SCAN+U can choose the wrong magnetic order, or give one to a crystal that really has none."], "caution": "Some of these results are doubtful; see the notes after them.", "structure": {"cell": {"a": 5.694, "c": 27.866}, "sites": [["Ba", "6c", 0, 0, 0.1296], ["Ba", "6c", 0, 0, 0.2849], ["Mn", "3a", 0, 0, 0], ["Mn", "3b", 0, 0, 0.5], ["Ti", "6c", 0, 0, 0.4069], ["O", "18h", 0.1484, 0.8516, 0.4566], ["O", "18h", 0.1629, 0.8371, 0.039]], "relaxed_in": "r²SCAN+U (U = 1.7 eV on Mn and 1.4 eV on Ti)", "starting_structure": "a calculated one from the Materials Project"}, "values": {"infrared_active_lines": 18, "strongest_line_cm-1": 267, "its_intensity_km_per_mol": 4712, "total_intensity_km_per_mol": 14166, "highest_polar_longitudinal_frequency_cm-1": 723, "lines": [{"frequency_cm-1": 91, "symmetry": "Eg", "relative_intensity": null, "raman_active": true, "kinetic_energy": "Ba 80%"}, {"frequency_cm-1": 97, "symmetry": "Eu (⊥ c)", "relative_intensity": 0, "raman_active": false, "kinetic_energy": "Ba 80%"}, {"frequency_cm-1": 97, "symmetry": "A1g", "relative_intensity": null, "raman_active": true, "kinetic_energy": "Ba 99%"}, {"frequency_cm-1": 99, "symmetry": "A2u (∥ c)", "relative_intensity": 1, "raman_active": false, "kinetic_energy": "Ba 86%"}, {"frequency_cm-1": 103, "symmetry": "A1g", "relative_intensity": null, "raman_active": true, "kinetic_energy": "Ba 98%"}, {"frequency_cm-1": 124, "symmetry": "Eg", "relative_intensity": null, "raman_active": true, "kinetic_energy": "Ba 97%"}, {"frequency_cm-1": 126, "symmetry": "A2u (∥ c)", "relative_intensity": 3, "raman_active": false, "kinetic_energy": "Ba 55%, O 21%"}, {"frequency_cm-1": 155, "symmetry": "Eu (⊥ c)", "relative_intensity": 34, "raman_active": false, "kinetic_energy": "O 39%, Ba 34%, Mn 26%"}, {"frequency_cm-1": 159, "symmetry": "A2g", "relative_intensity": null, "raman_active": false, "kinetic_energy": "O 100%"}, {"frequency_cm-1": 160, "symmetry": "Eg", "relative_intensity": null, "raman_active": true, "kinetic_energy": "O 77%, Ba 19%"}, {"frequency_cm-1": 170, "symmetry": "Eu (⊥ c)", "relative_intensity": 0, "raman_active": false, "kinetic_energy": "Mn 33%, Ba 26%, O 25%"}, {"frequency_cm-1": 223, "symmetry": "A2g", "relative_intensity": null, "raman_active": false, "kinetic_energy": "O 100%"}, {"frequency_cm-1": 242, "symmetry": "Eu (⊥ c)", "relative_intensity": 37, "raman_active": false, "kinetic_energy": "O 65%, Ti 30%"}, {"frequency_cm-1": 242, "symmetry": "A1u", "relative_intensity": null, "raman_active": false, "kinetic_energy": "O 100%"}, {"frequency_cm-1": 253, "symmetry": "Eg", "relative_intensity": null, "raman_active": true, "kinetic_energy": "O 75%, Ti 23%"}, {"frequency_cm-1": 267, "symmetry": "A2u (∥ c)", "relative_intensity": 100, "raman_active": false, "kinetic_energy": "O 48%, Ti 40%", "motion": "stretches Ti–O"}, {"frequency_cm-1": 287, "symmetry": "A2u (∥ c)", "relative_intensity": 8, "raman_active": false, "kinetic_energy": "Mn 64%, O 35%"}, {"frequency_cm-1": 302, "symmetry": "A1u", "relative_intensity": null, "raman_active": false, "kinetic_energy": "O 100%"}, {"frequency_cm-1": 309, "symmetry": "A1g", "relative_intensity": null, "raman_active": true, "kinetic_energy": "Ti 60%, O 39%"}, {"frequency_cm-1": 317, "symmetry": "Eu (⊥ c)", "relative_intensity": 4, "raman_active": false, "kinetic_energy": "O 83%"}, {"frequency_cm-1": 323, "symmetry": "Eg", "relative_intensity": null, "raman_active": true, "kinetic_energy": "Ti 56%, O 42%", "motion": "stretches Ti–O"}, {"frequency_cm-1": 356, "symmetry": "Eu (⊥ c)", "relative_intensity": 41, "raman_active": false, "kinetic_energy": "Mn 64%, O 29%", "motion": "stretches Mn–O"}, {"frequency_cm-1": 398, "symmetry": "Eg", "relative_intensity": null, "raman_active": true, "kinetic_energy": "O 99%"}, {"frequency_cm-1": 405, "symmetry": "Eu (⊥ c)", "relative_intensity": 1, "raman_active": false, "kinetic_energy": "O 94%"}, {"frequency_cm-1": 415, "symmetry": "A1g", "relative_intensity": null, "raman_active": true, "kinetic_energy": "O 88%"}, {"frequency_cm-1": 432, "symmetry": "Eg", "relative_intensity": null, "raman_active": true, "kinetic_energy": "O 95%"}, {"frequency_cm-1": 435, "symmetry": "Eu (⊥ c)", "relative_intensity": 2, "raman_active": false, "kinetic_energy": "O 75%, Mn 16%"}, {"frequency_cm-1": 441, "symmetry": "A2u (∥ c)", "relative_intensity": 2, "raman_active": false, "kinetic_energy": "O 50%, Mn 36%"}, {"frequency_cm-1": 473, "symmetry": "A2u (∥ c)", "relative_intensity": 5, "raman_active": false, "kinetic_energy": "O 51%, Mn 34%, Ti 16%"}, {"frequency_cm-1": 491, "symmetry": "Eu (⊥ c)", "relative_intensity": 34, "raman_active": false, "kinetic_energy": "O 96%", "motion": "stretches Ti–O and Mn–O"}, {"frequency_cm-1": 498, "symmetry": "Eg", "relative_intensity": null, "raman_active": true, "kinetic_energy": "O 98%", "motion": "stretches Ti–O and Mn–O"}, {"frequency_cm-1": 520, "symmetry": "Eg", "relative_intensity": null, "raman_active": true, "kinetic_energy": "O 99%", "motion": "stretches Mn–O"}, {"frequency_cm-1": 547, "symmetry": "Eu (⊥ c)", "relative_intensity": 24, "raman_active": false, "kinetic_energy": "O 65%, Mn 28%", "motion": "stretches Mn–O"}, {"frequency_cm-1": 601, "symmetry": "A1g", "relative_intensity": null, "raman_active": true, "kinetic_energy": "O 77%, Ti 23%", "motion": "stretches Ti–O"}, {"frequency_cm-1": 634, "symmetry": "A2u (∥ c)", "relative_intensity": 2, "raman_active": false, "kinetic_energy": "O 83%", "motion": "stretches Mn–O"}, {"frequency_cm-1": 656, "symmetry": "A1g", "relative_intensity": null, "raman_active": true, "kinetic_energy": "O 100%", "motion": "stretches Mn–O"}, {"frequency_cm-1": 698, "symmetry": "A2u (∥ c)", "relative_intensity": 1, "raman_active": false, "kinetic_energy": "O 86%", "motion": "stretches Mn–O and Ti–O"}, {"frequency_cm-1": 735, "symmetry": "A1g", "relative_intensity": null, "raman_active": true, "kinetic_energy": "O 96%", "motion": "stretches Ti–O and Mn–O"}]}, "ground_state": {"method": "r²SCAN+U", "program": "dft", "energy_above_hull_meV_per_atom": 26, "magnetic_order": "antiferromagnetic"}, "notes_on_the_results": {"notes": ["Those differ slightly, which adds to the error of any difference between the runs, and can by itself fail a check.", "The field's k-mesh was a little too coarse. So HSE06's response is corrected by half of the change that PBEsol+U shows from that mesh to a converged one, since HSE06's electronic permittivity changed by about that share in our tests. Uncorrected, the mean electronic permittivity is 5.28. In our tests HSE06's electronic permittivity was 5% below the measured one in MnO, and 7 to 25% below PBEsol+U's in four oxides.", "The Born charges, as means over directions and each element's atoms, are 2.90 for Ba, 4.56 for Mn, 5.98 for Ti and −2.72 for O. A line's dipole needn't follow from the mean Born charges, since their principal values run from 2.25 to 6.22 for Mn and from −5.52 to −1.57 for O.", "The remaining notes are on the crystal's structure and ground state.", "The crystal lies 26 meV per atom above another structure of this formula, one from our own calculations in space group R3m."]}, "run_times": {"this_property": ["r²SCAN+U finite-difference Γ-point phonons with their ground state (40 atoms, 32 k-points, spin-polarised): 21 min on 16 vCPUs (Intel Xeon).", "r²SCAN+U single point with Berry-phase polarisation, 37 runs (40 atoms, 45 k-points, spin-polarised): 13 s to 2.2 min each on 16 vCPUs, summing to 41 min.", "HSE06 single point (40 atoms, 12 k-points, spin-polarised): 95 s on 16 vCPUs (Intel Xeon).", "HSE06 DFPT permittivity and Born charges with their ground state (40 atoms, 12 k-points, spin-polarised): 68 min on 32 vCPUs (Intel Xeon).", "PBEsol+U single point (40 atoms, 16 k-points, spin-polarised): 33 s on 4 vCPUs (AMD EPYC).", "PBEsol+U single point (40 atoms, 80 k-points, spin-polarised): 51 s on 16 vCPUs (Intel Xeon).", "PBEsol+U single point with band energies, 2 runs (40 atoms, 80 k-points, spin-polarised): 39 s (bands at 25 k-points) and 79 s (bands at 73 k-points) on 16 vCPUs (Intel Xeon).", "PBEsol+U DFPT permittivity and Born charges with their ground state (40 atoms, 12 k-points, spin-polarised): 9.3 min on 16 vCPUs (Intel Xeon).", "PBEsol+U DFPT permittivity and Born charges with their ground state (40 atoms, 32 k-points, further k-points of its own for the field's response, spin-polarised): 3.5 min on 16 vCPUs (Intel Xeon).", "Together these used 58 vCPU-hours."]}}